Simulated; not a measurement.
{"formula": "InGaAl2O6", "space_group": "C2/c", "property": "lattice thermal conductivity", "of": {"temperature_K": 600}, "method": {"name": "the phonons' Boltzmann equation with three-phonon, four-phonon and isotope scattering, and wave-like tunnelling between branches, on forces from r²SCAN", "program": "The DFT code, phono3py 4.13 and FourPhonon 1.3, with our own scripts for the force constants", "known_error": "In our test of r²SCAN near 300 K on 7 crystals with such strongly damped phonons, it was typically a factor of 1.4 from the measured value, and mostly too low."}, "notes": ["The crystal is taken as perfectly ordered, and any mixing of its elements on one kind of site, as in a solid solution, would usually lower the conductivity, and greatly if their masses differ widely.", "The conductivity is a mean over directions, for the perfect lattice as it is at 0 K, whether or not that survives to this temperature.", "The force constants were fitted to the forces in 70 randomly displaced supercells, with Born charges found by perturbation theory with r²SCAN.", "The strongest bonds set the cubic forces' share, which says little of a loosely held atom.", "The carriers' medians are weighted by the heat that each mode carries, and that of the free path needn't be the product of the other two. These medians follow whichever modes still carry the heat, so more scattering can raise them.", "Branches are counted from the lowest at each wavevector.", "The phonons' mesh has 350 wavevectors, and a listed mode's share of the heat is that of all its equivalent wavevectors together. The modes nearest Γ also stand for the longer waves that the mesh misses, so their shares, and those of the lowest frequencies, depend on the mesh.", "Tunnelling between branches is in the conductivity, and is left out of the shares of the heat and of the medians.", "The grains' walls are taken to scatter every phonon. The values by axis within one grain have the bulk crystal's tunnelling.", "Wavevectors q are in the reciprocal axes of the conventional cell.", "The remaining notes are on the crystal's structure and ground state.", "The gap of an oxide of Zn, Cd, In or tetravalent Sn in r²SCAN is often half the real one."], "caution": "Some of these results are doubtful; see the notes after them.", "structure": {"cell": {"a": 8.796, "b": 10.137, "c": 5.746, "beta": 115.26}, "sites": [["In", "4e", 0, 0.1039, 0.25], ["Ga", "4e", 0, 0.8022, 0.25], ["Al", "8f", 0.1332, 0.4234, 0.1808], ["O", "8f", 0.109, 0.252, 0.0839], ["O", "8f", 0.1161, 0.4431, 0.4733], ["O", "8f", 0.1305, 0.073, 0.6706]], "relaxed_in": "r²SCAN", "starting_structure": "a calculated one from the Alexandria database"}, "values": {"conductivity_W_per_m_K": 3.3, "conductivity_by_axis_W_per_m_K": {"a": 3.1, "b": 2.8, "c": 4.1}, "isotopically_pure_conductivity_W_per_m_K": 3.3, "conductivity_in_100_nm_grains_W_per_m_K": 2.7, "conductivity_by_axis_within_one_100_nm_grain_W_per_m_K": {"a": 2.6, "b": 2.1, "c": 3.5}, "frequency_below_which_heat_is_carried_in_100_nm_grains_cm-1": {"50%": 86, "90%": 423}, "percent_of_heat_by_the_lowest_three_branches_in_100_nm_grains": 47, "lattice_thermal_diffusivity_mm2_per_s": 1.0, "isochoric_heat_capacity_MJ_per_m3_K": 3.22, "heat_carriers": {"median_free_path_nm": 17, "median_speed_km_per_s": 3.4, "median_lifetime_ps": 4.6, "percent_of_heat_capacity_that_carries_half_the_heat": 0.46}, "frequency_below_which_heat_is_carried_cm-1": {"50%": 67, "90%": 343}, "percent_of_heat_by_frequency_cm-1": {"0 to 100": 69, "100 to 200": 16, "200 to 300": 4, "300 to 400": 3, "400 to 500": 2, "500 to 600": 2, "over 600": 4}, "percent_of_heat_by_branch": {"1": 16, "2": 27, "3": 14, "4": 13, "5": 5, "6": 2, "7 to 60": 24}, "modes_that_carry_the_most_heat": [{"branch": 2, "at": "q = (0, 1/5, 0)", "equivalent_wavevectors": 2, "frequency_cm-1": 28, "speed_km_per_s": 4.2, "lifetime_ps": 54, "percent_of_heat": 5.5}, {"branch": 2, "at": "q = (0, 0, 1/7)", "equivalent_wavevectors": 2, "frequency_cm-1": 37, "speed_km_per_s": 3.9, "lifetime_ps": 34, "percent_of_heat": 4.2}, {"branch": 3, "at": "q = (0, 1/5, 0)", "equivalent_wavevectors": 2, "frequency_cm-1": 41, "speed_km_per_s": 6.1, "lifetime_ps": 17, "percent_of_heat": 3.6}, {"branch": 2, "at": "q = (1/5, 0, 0)", "equivalent_wavevectors": 2, "frequency_cm-1": 36, "speed_km_per_s": 4.1, "lifetime_ps": 26, "percent_of_heat": 3.3}, {"branch": 2, "at": "q = (0, 1/5, 1/7)", "equivalent_wavevectors": 4, "frequency_cm-1": 44, "speed_km_per_s": 4.2, "lifetime_ps": 12, "percent_of_heat": 2.7}, {"branch": 4, "at": "q = (0, 0, 1/7)", "equivalent_wavevectors": 2, "frequency_cm-1": 63, "speed_km_per_s": 6.6, "lifetime_ps": 7.2, "percent_of_heat": 2.5}, {"branch": 1, "at": "q = (1/5, 0, 0)", "equivalent_wavevectors": 2, "frequency_cm-1": 33, "speed_km_per_s": 4.1, "lifetime_ps": 19, "percent_of_heat": 2.3}, {"branch": 2, "at": "q = (1/5, 1/5, 0)", "equivalent_wavevectors": 4, "frequency_cm-1": 43, "speed_km_per_s": 4.2, "lifetime_ps": 11, "percent_of_heat": 2.3}], "heat_capacity_weighted_anharmonic_linewidth_percent_of_frequency": 5.0, "cubic_forces_at_classical_thermal_displacements_percent_of_harmonic": 20, "four_phonon_percent_of_heat_carrying_phonons_scattering": 12, "tunnelling_percent_of_conductivity": 23}, "ground_state": {"method": "r²SCAN", "program": "dft", "energy_above_hull_meV_per_atom": 104, "magnetic_order": "none"}, "notes_on_the_results": {"notes": ["The conductivity would be 11% higher without four-phonon scattering, and unchanged in the relaxation-time approximation.", "Our own correction for the longest sound waves, which phono3py's mesh samples poorly, gives 13% of the conductivity.", "Tunnelling isn't calculated again for the mean values without four-phonon scattering, with one isotope of each element and in grains, but is held at 0.77 W/(m K).", "By the fitted force constants, the lowest optical mode at Γ is 55 cm⁻¹, with 75% of its kinetic energy on In and 14% on O; and the lowest mode of the waves that double the cell, at q = (1/2, 1/2, 0), is 64 cm⁻¹, with 67% of its kinetic energy on In, 15% on O and 13% on Ga.", "At 600 K its phonons are strongly damped. Heat then also shifts their frequencies, which is left out, and can change the value by a third or more.", "A separate calculation of its harmonic spectrum, by frozen waves, found no imaginary mode at its own wavevectors."]}, "run_times": {"this_property": ["Drawing of randomly displaced supercells: 2 s on 4 vCPUs (Intel Xeon).", "r²SCAN single point, 64 runs: from 8 s (80 atoms, 4 k-points) to 23 s (80 atoms, 2×2×2 k-mesh) on 16 vCPUs (AMD EPYC), summing to 16 min.", "r²SCAN single point, 10 runs: from 17 s (60 atoms, 4 k-points) to 30 s (80 atoms, 3 k-points) on 4 vCPUs (AMD EPYC), summing to 4.0 min.", "r²SCAN DFPT permittivity and Born charges with their ground state (20 atoms, 75 k-points, further k-points of its own for the field's response): 4 s on one H100 GPU.", "phono3py and FourPhonon, phonon Boltzmann transport with three-phonon scattering and randomly sampled four-phonon processes, after a fit of force constants to given forces (20 atoms, 350 three-phonon q-points): 4.8 min on 16 vCPUs (AMD EPYC).", "Together these used 5.9 vCPU-hours and 4 s of an H100."]}}